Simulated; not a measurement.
{"material": "TiAl(101) on Ti₂N(101) (anti-rutile structure)", "family": "metal films on conducting carbides and nitrides", "design": {"metal": "TiAl(101)", "substrate": "Ti2N(101)"}, "interface": "TiAl(101) on Ti₂N(101) (anti-rutile structure)", "metal_structure": "L1₀", "model": "A clean film on a clean face, at 0 K. It is strained to a common cell with at least six of its atoms to a layer, and never to a smaller one or a multiple of that, even where the two lattices match, so it usually meets the face at many different sites. The work of adhesion is the work to part them, or twice the metal's surface energy if that is less. The contact angle follows from it by the Young–Dupré equation.", "method": "r²SCAN+rVV10 with PAW at 450 eV, in the DFT code. The learned potential PET-MAD searched for the face's reconstruction and the film's placing, and DFT relaxed the lowest that it found, with the ceramic's lower half held and the film's outer layers rigid. There is no dipole correction. Each material's crystal and surface energy, and an insulator's band edges, were calculated once beforehand, and aren't among this design's timed runs.", "check_against_measurements": {"summary": "The work of adhesion was compared with published wetting, mostly read at second hand (Samsonov 1980, Xiao 1996, Nicholas 1998, Frage 2002, and others). Nearly all is of liquid drops, whose works were divided by 0.78, the median ratio of the liquids' measured tensions to the calculated surface energies. Only six pairs on these crystals were scored, too few for a verdict. Changes between Ag, Cu, Co and Ni on TiN were 0.89 J/m² off, against 1.68 for predicting none. The one change of substrate was 2.7 J/m² off, against a single doubtful angle for Co on ZrN, so the least change is supported only for a change of metal. On TiN and TiC, Ag, Cu, Co and Sn came out 0.5 to 1.2 J/m² too high. Pairs that reacted in the laboratory or were disputed were left out, though some are allowed here, such as Co on TiC. The angle was not scored, and the height is unchecked. Those six are all on the rock salt structure. Two that were found later, Cu on Mo₂C and Ag on Ti₂SnC, were missed by 0.1 and 0.2 J/m². The second was calculated to wet fully, so its value is just twice silver's surface energy. The other structures are unchecked, as are films of Sb, Bi and compounds.", "properties": {"work of adhesion": {"bar": "missed, with an error in a change of 1.30 J/m² where at most 0.45 was allowed, on 4 independent changes where 8 were needed", "least_change_taken_as_resolved": "1.5 J/m²"}}}, "warnings": ["The film is perfectly ordered, and none of its elements is let gather at a face. Its contact angle is only formal."], "work_of_adhesion_J_per_m2": 3.14, "work_to_part_J_per_m2": 3.14, "work_to_part_before_sides_relax_J_per_m2": 4.39, "work_to_part_by_PET_MAD_J_per_m2": 2.73, "contact_angle_degrees": 58, "metal_surface_energy_J_per_m2": 2.05, "ceramic_surface_energy_mean_of_both_faces_J_per_m2": 2.99, "first_layer_above_highest_ceramic_atom_angstrom": 1.99, "first_layer_to_nearest_ceramic_atom": {"Al–Ti": {"least_angstrom": 2.63, "mean_angstrom": 2.8}, "Al–N": {"least_angstrom": 3.04, "mean_angstrom": 3.21}, "Ti–Ti": {"least_angstrom": 2.65, "mean_angstrom": 2.78}, "Ti–N": {"least_angstrom": 2.11, "mean_angstrom": 2.81}}, "in_the_top_angstrom_of_a_cell_of_the_bare_face": "2 Ti and 2 N", "area_angstrom2": 56.9, "film_principal_strains": [0.0215, 0.006], "angle_as_laid_between_film_shortest_in_plane_bond_and_face_shortest_repeat_degrees": 30.4, "k_mesh": [5, 3, 1], "crystals": ["Ti₂N is indexed in P42/mnm, with a = 4.925 Å, c = 3.019 Å, as DFT relaxed it. It started from the Crystallography Open Database's entry 1100031, which PET-MAD relaxed first.", "TiAl is indexed in P4/mmm, with a = 2.806 Å, c = 4.057 Å, as DFT relaxed it. It started from the Materials Project's entry mp-1953, which PET-MAD relaxed first."], "structure_relaxed_by_PET_MAD": {"cell_angstrom": [[-5.776, 0.0, 0.0], [0.0, -9.85, 0.0], [0.0, 0.0, 29.065]], "elements": ["Ti", "Ti", "Ti", "Ti", "N", "N", "N", "N", "Ti", "Ti", "Ti", "Ti", "Ti", "Ti", "Ti", "Ti", "N", "N", "N", "N", "Ti", "Ti", "Ti", "Ti", "Ti", "Ti", "Ti", "Ti", "N", "N", "N", "N", "Ti", "Ti", "Ti", "Ti", "Ti", "Ti", "Ti", "Ti", "N", "N", "N", "N", "Ti", "Ti", "Ti", "Ti", "Ti", "Ti", "Ti", "Ti", "Al", "Al", "Al", "Al", "Ti", "Ti", "Ti", "Ti", "Al", "Al", "Al", "Al", "Ti", "Ti", "Ti", "Ti", "Al", "Al", "Al", "Al", "Ti", "Ti", "Ti", "Ti", "Al", "Al", "Al", "Al"], "positions_angstrom": [[-4.244, -1.518, 5.503], [-4.244, -6.443, 5.503], [-1.361, -0.95, 5.5], [-1.361, -5.875, 5.5], [-0.214, -2.518, 5.941], [-0.214, -7.443, 5.941], [-3.103, -4.868, 5.941], [-3.103, -9.793, 5.941], [-1.957, -3.369, 6.743], [-1.957, -8.294, 6.743], [-4.846, -4.019, 6.745], [-4.846, -8.944, 6.745], [-0.134, -1.486, 7.863], [-0.134, -6.412, 7.863], [-3.022, -0.977, 7.863], [-3.022, -5.902, 7.863], [-1.834, -2.47, 8.602], [-1.834, -7.395, 8.602], [-4.722, -4.918, 8.602], [-4.722, -9.843, 8.602], [-3.486, -3.463, 9.362], [-3.486, -8.388, 9.362], [-0.598, -3.924, 9.362], [-0.598, -8.849, 9.362], [-1.751, -1.495, 10.431], [-1.748, -6.388, 10.417], [-4.635, -0.999, 10.431], [-4.642, -5.889, 10.419], [-3.409, -2.46, 11.223], [-3.412, -7.363, 11.156], [-0.52, -4.914, 11.2], [-0.526, -0.031, 11.18], [-5.112, -3.405, 11.994], [-5.075, -8.367, 11.834], [-2.225, -3.979, 11.969], [-2.182, -8.869, 11.864], [-3.289, -1.525, 13.105], [-3.318, -6.47, 13.021], [-0.41, -0.895, 13.096], [-0.42, -5.879, 13.04], [-5.032, -2.415, 13.885], [-5.047, -7.431, 13.6], [-2.145, -5.0, 13.832], [-2.164, 0.08, 13.644], [-1.106, -3.31, 14.419], [-0.883, -8.337, 14.408], [-3.969, -4.114, 14.45], [-3.814, -8.86, 14.359], [-7.549, -5.932, 15.681], [-8.739, -3.682, 16.852], [-5.765, -8.751, 16.861], [-10.409, -11.342, 15.78], [-5.8, -3.841, 16.774], [-7.389, -11.002, 16.378], [-10.244, -6.211, 16.45], [-8.571, -8.536, 16.772], [-10.075, -4.397, 19.052], [-5.762, -11.78, 18.812], [-8.654, -6.854, 18.898], [-7.142, -9.333, 19.04], [-7.198, -4.434, 18.984], [-8.654, -11.742, 18.894], [-5.768, -6.829, 18.881], [-10.04, -9.357, 18.995], [-5.707, -5.186, 21.257], [-7.151, -12.573, 21.257], [-10.04, -7.648, 21.257], [-8.596, -10.111, 21.257], [-8.596, -5.186, 21.257], [-10.04, -12.573, 21.257], [-7.151, -7.648, 21.257], [-5.707, -10.111, 21.257], [-7.109, -5.983, 23.565], [-8.553, -3.52, 23.565], [-5.665, -8.445, 23.565], [-9.998, -10.908, 23.565], [-5.665, -3.52, 23.565], [-7.109, -10.908, 23.565], [-9.998, -5.983, 23.565], [-8.553, -8.445, 23.565]]}, "structure_relaxed_by_DFT": {"cell_angstrom": [[-5.776, 0.0, 0.0], [0.0, -9.85, 0.0], [0.0, 0.0, 29.065]], "elements": ["Ti", "Ti", "Ti", "Ti", "N", "N", "N", "N", "Ti", "Ti", "Ti", "Ti", "Ti", "Ti", "Ti", "Ti", "N", "N", "N", "N", "Ti", "Ti", "Ti", "Ti", "Ti", "Ti", "Ti", "Ti", "N", "N", "N", "N", "Ti", "Ti", "Ti", "Ti", "Ti", "Ti", "Ti", "Ti", "N", "N", "N", "N", "Ti", "Ti", "Ti", "Ti", "Ti", "Ti", "Ti", "Ti", "Al", "Al", "Al", "Al", "Ti", "Ti", "Ti", "Ti", "Al", "Al", "Al", "Al", "Ti", "Ti", "Ti", "Ti", "Al", "Al", "Al", "Al", "Ti", "Ti", "Ti", "Ti", "Al", "Al", "Al", "Al"], "positions_angstrom": [[-4.244, -1.518, 5.503], [-4.244, -6.443, 5.503], [-1.361, -0.95, 5.5], [-1.361, -5.875, 5.5], [-0.214, -2.518, 5.941], [-0.214, -7.443, 5.941], [-3.103, -4.868, 5.941], [-3.103, -9.793, 5.941], [-1.957, -3.369, 6.743], [-1.957, -8.294, 6.743], [-4.846, -4.019, 6.745], [-4.846, -8.944, 6.745], [-0.134, -1.486, 7.863], [-0.134, -6.412, 7.863], [-3.022, -0.977, 7.863], [-3.022, -5.902, 7.863], [-1.834, -2.47, 8.602], [-1.834, -7.395, 8.602], [-4.722, -4.918, 8.602], [-4.722, -9.843, 8.602], [-3.486, -3.463, 9.362], [-3.486, -8.388, 9.362], [-0.598, -3.924, 9.362], [-0.598, -8.849, 9.362], [-1.754, -1.496, 10.425], [-1.755, -6.383, 10.414], [-4.643, -1.0, 10.428], [-4.644, -5.895, 10.418], [-3.419, -2.46, 11.21], [-3.413, -7.367, 11.158], [-0.526, -4.919, 11.192], [-0.53, -0.024, 11.176], [-5.116, -3.417, 11.975], [-5.072, -8.377, 11.845], [-2.223, -3.959, 11.963], [-2.19, -8.867, 11.857], [-3.324, -1.509, 13.075], [-3.32, -6.462, 13.022], [-0.427, -0.919, 13.058], [-0.437, -5.884, 13.026], [-5.032, -2.428, 13.856], [-5.03, -7.411, 13.623], [-2.13, -4.98, 13.806], [-2.145, 0.046, 13.642], [-1.079, -3.318, 14.408], [-0.879, -8.345, 14.386], [-3.923, -4.087, 14.43], [-3.797, -8.865, 14.349], [-7.546, -5.956, 15.643], [-8.705, -3.695, 16.857], [-5.741, -8.759, 16.852], [-10.386, -11.342, 15.744], [-5.771, -3.86, 16.762], [-7.368, -11.016, 16.404], [-10.232, -6.248, 16.368], [-8.543, -8.544, 16.745], [-10.079, -4.396, 19.042], [-5.766, -11.773, 18.802], [-8.655, -6.848, 18.866], [-7.146, -9.323, 19.033], [-7.19, -4.425, 18.977], [-8.658, -11.739, 18.88], [-5.758, -6.831, 18.856], [-10.033, -9.344, 18.982], [-5.711, -5.181, 21.225], [-7.155, -12.568, 21.225], [-10.044, -7.644, 21.225], [-8.599, -10.106, 21.225], [-8.599, -5.181, 21.225], [-10.044, -12.568, 21.225], [-7.155, -7.643, 21.225], [-5.711, -10.106, 21.225], [-7.113, -5.978, 23.533], [-8.557, -3.515, 23.533], [-5.669, -8.44, 23.533], [-10.001, -10.903, 23.533], [-5.669, -3.515, 23.533], [-7.113, -10.903, 23.533], [-10.001, -5.978, 23.533], [-8.557, -8.44, 23.533]]}, "run_times": ["search of a film's placings with PET-MAD (80 atoms): 78 s on 16 vCPUs (AMD EPYC).", "r²SCAN+rVV10 relaxation of a slab, 5 runs (32 to 80 atoms): 68 to 329 s each on 16 vCPUs (AMD EPYC, Intel Xeon)."]}